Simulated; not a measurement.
{"formula": "Lu2SiO5", "space_group": "P2_1/c", "property": "Seebeck coefficient against doping and temperature", "of": {"carriers": "electrons"}, "method": {"name": "Boltzmann equation at a constant relaxation time, on HSE06's bands with spin–orbit coupling, as our own script fitted them to its levels and r²SCAN's", "program": "The DFT code and BoltzTraP2 26.3.1", "known_error": "In our only tests with gaps over 1 eV in r²SCAN, on three oxides and TiCoSb, whose gaps reach 2.2 eV, it fell short of all 14 measured coefficients, typically by a third."}, "notes": ["BoltzTraP2 interpolated the bands from 192 k-points that symmetry leaves distinct, and misses further points near the edges by about 1 meV.", "Each mass is that of one parabolic band with as many electrons and the same conductivity or Seebeck coefficient.", "The values without an axis are for grains of all orientations side by side. In so low a symmetry the axes are the conductivity's principal ones, which are found anew at each doping and temperature.", "While one sign of carrier conducts, the coefficient depends on how the relaxation time changes with energy, and not on its length. The second set of values has scattering in proportion to the density of states, which in doped crystals missed measurements by more, nearly always falling short, and sometimes had the wrong sign.", "The highest power factor is sought among the dopings of 10¹⁷ to 10²¹ per cm³ that give the coefficient the carriers' own sign, and leave the Fermi level within 0.5 eV of the gap.", "Doping only moves the Fermi level in the static crystal's bands, which is crude at 10²¹ per cm³. Phonon drag and polarons are left out, and whether the crystal can be so doped or so heated isn't calculated.", "The remaining notes are on the crystal's structure and ground state.", "A real form can lie above another if it is made at high pressure or temperature. DFT can also misrank two forms, as r²SCAN puts rutile above anatase, and hcp Co above bcc.", "The gap in r²SCAN is typically 20 to 30% too narrow, by our tests."], "caution": "Some of these results are doubtful; see the notes after them.", "values": {"net_doping_per_cm3": [1e+18, 1e+19, 1e+20, 1e+21], "seebeck_coefficient_microvolt_per_K": {"300 K": [-393, -203, -63, null], "600 K": [-483, -288, -116, null], "900 K": [-536, -339, -156, null]}, "seebeck_coefficient_with_scattering_by_density_of_states_microvolt_per_K": {"300 K": [-343, -160, -38, null], "600 K": [-432, -239, -76, null], "900 K": [-482, -286, -108, null]}, "seebeck_coefficient_by_axis_microvolt_per_K": {"best conducting": {"300 K": [-394, -204, -64, null], "600 K": [-484, -289, -118, null], "900 K": [-539, -342, -160, null]}, "second": {"300 K": [-392, -202, -62, null], "600 K": [-481, -286, -113, null], "900 K": [-531, -334, -150, null]}, "third": {"300 K": [-392, -203, -63, null], "600 K": [-483, -288, -117, null], "900 K": [-537, -340, -159, null]}}, "conductivity_over_relaxation_time_1e18_per_ohm_m_s": {"300 K": [0.06, 0.6, 5.6, null], "600 K": [0.058, 0.58, 5.5, null], "900 K": [0.055, 0.55, 5.2, null]}, "conductivity_over_relaxation_time_by_axis_1e18_per_ohm_m_s": {"best conducting": {"300 K": [0.066, 0.66, 6.2, null], "600 K": [0.064, 0.64, 6.1, null], "900 K": [0.061, 0.61, 5.9, null]}, "second": {"300 K": [0.06, 0.59, 5.5, null], "600 K": [0.057, 0.57, 5.3, null], "900 K": [0.054, 0.53, 5.0, null]}, "third": {"300 K": [0.055, 0.55, 5.1, null], "600 K": [0.053, 0.53, 5.0, null], "900 K": [0.05, 0.5, 4.8, null]}}, "fermi_level_above_the_conduction_band_bottom_eV": {"300 K": [-0.05, 0.02, 0.16, null], "600 K": [-0.16, -0.04, 0.15, null], "900 K": [-0.29, -0.11, 0.12, null]}, "conductivity_mass_in_electron_masses": {"300 K": [0.47, 0.47, 0.5, null], "600 K": [0.49, 0.49, 0.52, null], "900 K": [0.51, 0.51, 0.54, null]}, "seebeck_mass_in_electron_masses": {"300 K": [0.46, 0.46, 0.46, null], "600 K": [0.46, 0.46, 0.47, null], "900 K": [0.46, 0.46, 0.47, null]}, "highest_power_factor_over_relaxation_time_1e10_W_per_m_K2_s": {"300 K": 2.8, "600 K": 7.5, "900 K": 13}, "doping_at_that_power_factor_per_cm3": {"300 K": 3e+19, "600 K": 7e+19, "900 K": 1e+20}, "seebeck_coefficient_at_that_power_factor_microvolt_per_K": {"300 K": -129, "600 K": -140, "900 K": -146}, "gap_of_these_bands_eV": 6.34}, "structure": {"cell": {"a": 9.044, "b": 6.636, "c": 6.609, "beta": 101.55}, "sites": [["Lu", "4e", 0.0328, 0.1187, 0.2296], ["Lu", "4e", 0.3557, 0.141, 0.0082], ["Si", "4e", 0.2978, 0.5966, 0.0002], ["O", "4e", 0.1081, 0.1216, 0.925], ["O", "4e", 0.1152, 0.6455, 0.9769], ["O", "4e", 0.2884, 0.0599, 0.3023], ["O", "4e", 0.3565, 0.0632, 0.6842], ["O", "4e", 0.3993, 0.704, 0.5031]], "relaxed_in": "r²SCAN", "starting_structure": "a measured one from the Crystallography Open Database"}, "ground_state": {"method": "r²SCAN", "program": "dft", "energy_above_hull_meV_per_atom": 19, "magnetic_order": "none"}, "notes_on_the_results": {"notes": ["The bands are r²SCAN's, corrected by a fit to HSE06's own levels at 48 k-points. Near the edges the fit misses a point that is left out of it by about 9 meV, on average.", "The bands have a gap of 6.34 eV, against a gap of 5.18 eV in r²SCAN with spin–orbit coupling.", "Within 0.3 eV of their bottom, the conduction bands have minima at Γ (one valley). Near the valence band's top the fit misses one of HSE06's own levels by 30 meV.", "A null Seebeck coefficient at one doping is where the Fermi level would lie over 0.5 eV beyond the gap, which wasn't calculated.", "The remaining notes are on the crystal's structure and ground state.", "The crystal lies 19 meV per atom above another structure of this formula, a measured one (COD 2300211) in space group C2/c."]}, "run_times": {"this_property": ["r²SCAN+SOC single point with band energies, 8 runs (32 atoms, 24 k-points): from 25 s (bands at 6 k-points) to 81 s (bands at 46 k-points) on 16 vCPUs (AMD EPYC), summing to 8.0 min.", "Gaussian-process model of a hybrid's correction to the bands, 4 runs: 1 to 2 s each on 4 vCPUs (AMD EPYC), summing to 6 s.", "HSE06+SOC single point with band energies, 7 runs (32 atoms, 12 k-points, bands at 6 k-points, light settings): 2.4 to 2.8 min each on 32 vCPUs (AMD EPYC), summing to 18 min.", "BoltzTraP2, band interpolation and Boltzmann transport (32 atoms, 30 bands, 192 irreducible k-points): 6 s on 4 vCPUs (AMD EPYC).", "BoltzTraP2, band interpolation and search for valleys (32 atoms, 30 bands, 192 irreducible k-points): 3 s on 4 vCPUs (AMD EPYC).", "Together these used 12 vCPU-hours."]}}